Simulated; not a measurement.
{"formula": "ZnS", "space_group": "P3m1", "property": "refractive index and optical absorption", "method": {"name": "r²SCAN by independent particles, moved to HSE06's gap, without excitons, local fields, phonons or spin–orbit coupling", "program": "dft", "known_error": "In our tests on 54 crystals with direct gaps over 1.2 eV, it missed the refractive index measured below the gap by 3% on average, while Abbe numbers were about a quarter too high, and absorption near the edge was often only half the measured."}, "notes": ["The onsets share the error of HSE06's gap. In our tests on 150 semiconductors to which it gave 1 to 4 eV, HSE06 missed the measured gap by 0.3 eV on average, and was up to about 1 eV too narrow in ionic ones.", "The remaining notes are on the crystal's structure and ground state.", "The gap in r²SCAN is typically 20 to 30% too narrow, by our tests."], "values": {"refractive_index_at_long_wavelengths": 2.28, "electronic_permittivity": 5.21, "refractive_index_at_589_nm": 2.37, "birefringence_at_long_wavelengths": 0.004, "birefringence_at_589_nm": 0.004, "abbe_number": 20, "onset_of_direct_absorption_at_1_per_μm_eV": 3.41, "onset_above_band_gap_eV": 0.03, "onset_of_direct_absorption_at_10_per_μm_eV": 4.59, "direct_absorption_at_589_nm_per_μm": 0, "efficiency_of_an_ideal_solar_cell_0.5_μm_thick_by_direct_absorption_percent": 1.6}, "measured": ["Measured on ZnS (phase not stated): electronic permittivity 5.13 (single crystal, square of refractive index extrapolated to long wavelength, prism refraction).", "Measured on ZnS (sphalerite, F-43m): electronic permittivity 5.2.", "Measured on ZnS (phase not stated): electronic permittivity 5.2.", "Measured on ZnS (phase not stated): refractive index 2.36 (at 600 nm).", "Measured on ZnS (F-43m): refractive index 2.37 (at 589 nm).", "Measured on ZnS (phase not stated): refractive index 2.356 (Ag-activated).", "Measured on ZnS (wurtzite, P63mc): size of the birefringence 0.004 (single crystal, at 1400 nm).", "Measured on ZnS (wurtzite, P63mc): size of the birefringence 0.02."], "structure": {"cell": {"a": 3.81, "c": 62.266}, "sites": [["Zn", "1a", 0, 0, 0], ["Zn", "1a", 0, 0, 0.1001], ["Zn", "1a", 0, 0, 0.2002], ["Zn", "1a", 0, 0, 0.3501], ["Zn", "1a", 0, 0, 0.5001], ["Zn", "1a", 0, 0, 0.6501], ["Zn", "1a", 0, 0, 0.8], ["Zn", "1b", "1/3", "2/3", 0.1501], ["Zn", "1b", "1/3", "2/3", 0.3001], ["Zn", "1b", "1/3", "2/3", 0.45], ["Zn", "1b", "1/3", "2/3", 0.5501], ["Zn", "1b", "1/3", "2/3", 0.7], ["Zn", "1b", "1/3", "2/3", 0.8499], ["Zn", "1b", "1/3", "2/3", 0.95], ["Zn", "1c", "2/3", "1/3", 0.0501], ["Zn", "1c", "2/3", "1/3", 0.2501], ["Zn", "1c", "2/3", "1/3", 0.4001], ["Zn", "1c", "2/3", "1/3", 0.6001], ["Zn", "1c", "2/3", "1/3", 0.75], ["Zn", "1c", "2/3", "1/3", 0.9], ["S", "1a", 0, 0, 0.0626], ["S", "1a", 0, 0, 0.1627], ["S", "1a", 0, 0, 0.3126], ["S", "1a", 0, 0, 0.4625], ["S", "1a", 0, 0, 0.6126], ["S", "1a", 0, 0, 0.7625], ["S", "1a", 0, 0, 0.9625], ["S", "1b", "1/3", "2/3", 0.1126], ["S", "1b", "1/3", "2/3", 0.2626], ["S", "1b", "1/3", "2/3", 0.4125], ["S", "1b", "1/3", "2/3", 0.5126], ["S", "1b", "1/3", "2/3", 0.6626], ["S", "1b", "1/3", "2/3", 0.8125], ["S", "1b", "1/3", "2/3", 0.9126], ["S", "1c", "2/3", "1/3", 0.0125], ["S", "1c", "2/3", "1/3", 0.2127], ["S", "1c", "2/3", "1/3", 0.3626], ["S", "1c", "2/3", "1/3", 0.5626], ["S", "1c", "2/3", "1/3", 0.7125], ["S", "1c", "2/3", "1/3", 0.8625]], "relaxed_in": "r²SCAN", "starting_structure": "a calculated one from the Materials Project"}, "ground_state": {"method": "r²SCAN", "program": "dft", "energy_above_hull_meV_per_atom": 0, "magnetic_order": "none"}, "notes_on_the_results": {"notes": ["Every transition is moved up by 0.67 eV, which makes the least direct gap 3.39 eV, as in HSE06. That is also its band gap.", "The transition across r²SCAN's least direct gap, at Γ, is allowed: its Kane energy 2|p|²/m is 11.07 eV, as a mean over polarisations. That is summed over the 7 transitions within about 0.03 eV of the lowest.", "The polarisations' onsets lie close together: their spread, from where one reaches 1 per μm to where all do, is 0.02 eV.", "Up to 10 eV, the mean ε₂, smoothed by 0.1 eV, has peaks of 15 at 7.1 eV and 8.9 at 8.8 eV."]}, "run_times": {"this_property": ["HSE06 single point with band energies (40 atoms, 36 k-points, bands at 1 k-point): 64 s on 32 vCPUs (AMD EPYC).", "r²SCAN single point with independent-particle optics (40 atoms, 64 k-points, 331 bands, k·p interpolation between the k-points): 76 s on 16 vCPUs (AMD EPYC).", "r²SCAN single point with independent-particle optics (40 atoms, 64 k-points, 1 k-point for the optics, 71 empty bands): 42 s on 16 vCPUs (AMD EPYC).", "Together these used 66 vCPU-minutes."]}}